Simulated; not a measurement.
{"formula": "CrVO4", "space_group": "Pmn2_1", "property": "relaxed structure and formation energy", "method": {"name": "r²SCAN+U (U = 1 eV on Cr and 1 eV on V)", "program": "dft", "known_error": "On oxides and halides with a U in our tests, it missed measured formation enthalpies by 0.03 eV per atom and volumes by 1% on average. Its competing phases and elements may have used any of our builds. Put on one zero, their energies agreed within 0.13 meV per atom in nine of ten, but about one magnetic run in fifty ended in another state."}, "notes": ["A learned potential took the relaxation's first steps, and DFT finished it. No distortion of lower symmetry was looked for, except any that an order of spins or orbitals brings, so the crystal may be unstable against one.", "The hull is built from a list of measured and predicted phases of these elements, in the same method. Most of those were relaxed by a learned potential and then loosely by DFT, which in a few left the potential's cell as it was.", "The energies of the metals with a U, and of O₂, F₂ and Cl₂, each have a shift that is fitted to measured formation enthalpies.", "A label such as Cr1 counts that element's sites, in the structure's order.", "The formation energy is relative to Cr's fitted energy, V's fitted energy and O₂'s fitted energy.", "In our tests on oxides, the gap in r²SCAN with a U missed measured ones by 0.5 eV on average, and was about as often too wide as too narrow.", "r²SCAN+U can choose the wrong magnetic order, or give one to a crystal that really has none."], "structure": {"cell": {"a": 6.36, "b": 6.509, "c": 5.766}, "sites": [["Cr", "2a", 0, 0.2399, 0], ["Cr", "2a", 0, 0.7514, 0.2477], ["V", "2a", 0, 0.2141, 0.5083], ["V", "2a", 0, 0.7241, 0.7686], ["O", "2a", 0, 0.5468, 0.9927], ["O", "2a", 0, 0.572, 0.5177], ["O", "2a", 0, 0.9407, 0.9824], ["O", "2a", 0, 0.9464, 0.5032], ["O", "4b", 0.1944, 0.247, 0.7337], ["O", "4b", 0.194, 0.2509, 0.2644]], "relaxed_in": "r²SCAN+U (U = 1 eV on Cr and 1 eV on V)", "before_relaxation": {"source": "a calculated one from the Open Quantum Materials Database", "space_group": "I4_1md", "cell": {"a": 6.421, "c": 5.811}, "sites": [["Cr", "4a", 0, 0, 0], ["V", "4a", 0, 0, 0.4914], ["O", "8b", 0, 0.1933, 0.7351], ["O", "8b", 0, 0.1952, 0.2645]]}}, "values": {"formation_energy_eV_per_atom": -2.322, "energy_above_hull_meV_per_atom": 44, "band_gap_eV": 0.67, "gap_is_direct": false, "least_direct_gap_eV": 0.77, "density_g_per_cm3": 4.65, "volume_Å3_per_atom": 9.94, "magnetic_order": "ferromagnetic", "kind_of_order_is_decided_in_this_method": true, "net_moment_μB_per_formula_unit": 3.0, "dimensions_of_bonding": 3, "is_polar": true, "nearest_neighbours_Å": {"V–O": 1.73, "Cr–O": 1.94}, "neighbours": {"Cr1 and Cr2": "6 O at 1.94 to 2.00 Å [CrO₆ octahedron, angles 78 to 102°]", "V1": "6 O (5 at 1.74 to 1.89 and 1 at 2.33 Å) [VO₆ octahedron, uneven bonds, angles 82 to 97°]", "V2": "6 O at 1.73 to 2.11 Å [VO₆ octahedron, uneven bonds, angles 78 to 104°]", "O1, O3 and O5": "1 V at 1.73 to 1.87 Å and 2 Cr at 1.95 to 2.00 Å", "O2 and O4": "2 V (1 at 1.74 to 1.75 and 1 at 2.11 to 2.33 Å) and 1 Cr at 1.94 to 1.95 Å", "O6": "2 V at 1.89 and 1.95 Å and 1 Cr at 1.96 Å"}, "shortest_distances_of_other_pairs_Å": {"Cr–V": 2.77, "Cr–Cr": 3.49, "V–V": 3.49}, "lowest_mixture_of_other_formulas": [{"formula": "Cr2V4O13", "space_group": "P2_1/c", "share_of_atoms": 0.792, "formation_energy_eV_per_atom": -2.358, "structure_is_from": "the Materials Project"}, {"formula": "Cr2O3", "space_group": "R-3c", "share_of_atoms": 0.208, "formation_energy_eV_per_atom": -2.375, "structure_is_from": "the Materials Project"}], "energy_above_that_mixture_meV_per_atom": 39}, "measured": ["Measured on CrVO4 (phase II): band gap 2.6 eV.", "Measured on CrVO4 (Cmcm): optical gap 2.62 eV (from a Tauc plot for direct transitions, at room temperature, by optical absorption, on a pressed polycrystalline pellet).", "Measured on VCrO4 (Cmcm): volume 11.38 Å³/atom (diffraction)."], "notes_on_the_results": {"notes": ["The crystal's relaxation began in space group I4_1md with 12 atoms in the primitive cell, and didn't keep that symmetry.", "Through its 6 O, each Cr shares edges with 2 V, and corners with 4 Cr (Cr–O–Cr 126 to 131°) and 4 V. Through its 6 O, each V shares edges with 2 Cr, and corners with 4 Cr and 4 V (V–O–V 126 to 132°).", "The crystal lies 44 meV per atom above another structure of this formula, a measured one (COD 1537316) in space group Cmcm. That structure has a formation energy of −2.367 eV per atom and 11.5 Å³ per atom, and is listed with 12 atoms in its primitive cell. On its own mesh of k-points, that structure's gap is 2.5 eV in r²SCAN+U (a full calculation may find another magnetic order, and a gap that differs by about 1 eV).", "The gap depends on the magnetic order: on the k-points of the final runs in r²SCAN+U, an order with opposed spins at +5.7 meV per Cr has a gap about 0.3 eV wider than the given order's.", "Occupations of the d shells' natural orbitals, out of 1 for each spin, with U = 1 eV on Cr and 1 eV on V: Cr2, majority 0.96 × 2, 0.93, 0.33, 0.31 and minority 0.25, 0.24, 0.10, 0.09, 0.08; Cr1, majority 0.97, 0.96, 0.94, 0.33, 0.31 and minority 0.25, 0.23, 0.10, 0.09, 0.07; V2, majority 0.38 × 2, 0.36, 0.34, 0.29 and minority 0.36, 0.33, 0.24, 0.23, 0.22; V1, majority 0.39, 0.38, 0.36, 0.35, 0.21 and minority 0.37, 0.34, 0.27, 0.25, 0.19.", "The band gap is indirect, from a point near k = (0, 0, 0.36) to a point near k = (0.22, 0.22, 0.04). Both edges of the gap belong to the majority spin. The least direct gap within one spin lies at a point near k = (0, 0, 0.26). Here k is in the reciprocal axes of the conventional cell."]}, "run_times": {"relaxation_and_ground_state": ["The learned potential PET-OMat, first guess at the structure, which DFT may not use (12 atoms): 10 s on 4 vCPUs (AMD EPYC).", "r²SCAN+U single point, 10 runs: from 5 s (12 atoms, 5×5×5 k-mesh, light settings) to 18 s (12 atoms, 384 k-points, spin-polarised) on 4 vCPUs (AMD EPYC), summing to 1.8 min.", "r²SCAN+U single point, 11 runs (spin-polarised): from 7 s (24 atoms, 48 k-points, light settings) to 43 s (48 atoms, 80 k-points) on 16 vCPUs (AMD EPYC), summing to 3.9 min.", "r²SCAN+U relaxation, 4 runs (spin-polarised): from 14 s (12 atoms, 192 k-points, 7 steps) to 80 s (48 atoms, 48 k-points, 11 steps) on 16 vCPUs (AMD EPYC), summing to 2.8 min.", "r²SCAN+U single point (12 atoms, 5×5×5 k-mesh, spin-polarised, light settings): 14 s on 4 vCPUs (AMD EPYC).", "r²SCAN+U single point with band energies, 3 runs (24 atoms, 160 k-points, spin-polarised): from 32 s (bands at 29 k-points) to 53 s (bands at 127 k-points) on 16 vCPUs (AMD EPYC), summing to 2.0 min.", "Together these used 2.5 vCPU-hours."]}}